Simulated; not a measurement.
{"material": "La₀.₅Bi₀.₅ScO₃/KSbO₃ on KNbO₃(001)", "family": "junctions of perovskite oxides", "design": {"substrate": "KNbO3", "face": "001", "first": "La0.5Bi0.5ScO3", "second": "KSbO3"}, "method": "PAW at 520 eV. Each layer is relaxed in r²SCAN as a strained bulk crystal. Its band edges are those of a dielectric-dependent hybrid, which is PBE0 with its share of exact exchange set once to the inverse of the layer's electronic permittivity in r²SCAN. r²SCAN adds the shifts from a finer k-mesh and from spin–orbit coupling. The potentials at the atoms of an r²SCAN superlattice line up the two layers, whose middles are held while the interfaces relax, and the barriers are the mean of its two interfaces'.", "check_against_measurements": {"summary": "The barrier for holes was compared with five measured junctions (Schafranek et al., 2011; Treske et al., 2015; Baniecki et al., 2017; Kim et al., 2019; Hoffmann et al., 2026), which are too few for a verdict. Two of the five are photoemission values that their authors think 0.3 and 0.4 eV too small, and two more junctions were left out since laboratories disagree. Its mean error was 0.58 eV in a value, more than the measured values' mean size of 0.34 eV, and 0.43 eV in a change between two junctions, which beats predicting no change (0.73 eV) only through one of the five. Two barriers calculated as 1.1 eV were measured as 0.16 and 0.30 eV, and one calculated as −0.54 eV as 0.15 eV. HSE06, which hadn't been chosen beforehand, did better on the same five, with 0.37 eV in a value and 0.16 eV in a change. The barrier for electrons did worse than predicting no change, with a mean error of 1.2 eV on six junctions, whose values were derived from valence offsets and gaps, or from tunnelling fits that their authors call underestimates (Kim et al., 2017 and 2019; Cho et al., 2021). Alloys and the gaps are unchecked.", "properties": {"barrier for holes": {"bar": "missed, with too few cases, an error in a change of 0.43 eV, against a bar of 0.35 and 0.73 for predicting no change, and an error in a value of 0.58 eV, against a bar of 0.17", "least_change_taken_as_resolved": "0.75 eV"}}, "failed": {"barrier for electrons": "an error in a change of 0.83 eV, against a bar of 0.13 and 0.27 for predicting no change"}}, "no_result": "A layer has next to no gap in r²SCAN, so it has no permittivity to set the hybrid by.", "run_times": ["r²SCAN relaxation of a strained layer in the DFT code, 4 runs (20 atoms): 21 to 65 s each on 16 vCPUs (AMD EPYC, Intel Xeon).", "r²SCAN bands and permittivity of a strained layer in the DFT code (20 atoms): 174 s on 16 vCPUs (Intel Xeon).", "r²SCAN bands and permittivity of a strained layer in the DFT code, with no result: 12 s on 16 vCPUs (Intel Xeon).", "r²SCAN relaxation of the superlattice (120 atoms): 293 s on 16 vCPUs (AMD EPYC)."]}